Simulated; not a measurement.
{"formula": "Ce2NHCl2", "space_group": "Ibam", "property": "electric field gradients and quadrupole couplings", "method": {"name": "r²SCAN", "program": "dft", "known_error": "In our tests on 74 crystals, none a known magnet or with a U, 83 quadrupole couplings lay typically 10% from the measured ones, but small ones can be far off, and in four salts with nearly degenerate d orbitals Fe's Mössbauer splittings were mostly 1.6 to 3 times too large."}, "notes": ["The gradients are for atoms at rest. Vzz is the tensor's principal value of largest size. A coupling is the size of eQVzz/h, for the isotope's tabulated quadrupole moment Q (Stone, IAEA, INDC(NDS)-0833, 2021).", "Spin–orbit coupling is left out, which can move the gradients at and beside Ce. In our tests it moved some heavy elements' by next to nothing, and Bi's in Bi₂Se₃ by over half.", "The gradients are those of the magnetic state, whose order, uneven filling of the orbitals or slight distortion can give a site a gradient or an asymmetry that the structure's symmetry forbids. Where it makes a site's atoms differ, the largest is given. An NQR line leaves out the hyperfine field of that order, which would split it.", "Our tests had no ²H, and no ¹⁴N in a molecule. Where water or a CH₃, NH₃ or NH₄ group turns, a measured coupling is an average, and can be far smaller.", "The remaining notes are on the crystal's structure and ground state.", "r²SCAN leaves the 4f electron of trivalent Ce at the Fermi level, which can make an insulator a metal. A partly filled 4f shell has several states in r²SCAN, and a calculation can end in one that is up to 0.1 eV per atom above the lowest.", "Beside the open 4f shell of trivalent Ce, Eu or Yb, the gap in r²SCAN usually opens at the 4f levels, and was 4 to 8 times too narrow in our tests on five oxides.", "r²SCAN can choose the wrong magnetic order, or give one to a crystal that really has none."], "caution": "Some of these results are doubtful; see the notes after them.", "values": {"sites": {"Ce": {"Vzz_1e21_V_per_m2": null}, "N": {"Vzz_1e21_V_per_m2": -0.82, "asymmetry": 0.62, "isotope": "14N", "quadrupole_coupling_size_MHz": 0.408, "highest_NQR_line_MHz": 0.369}, "H": {"Vzz_1e21_V_per_m2": -0.034, "asymmetry": 0.11, "isotope": "2H", "quadrupole_coupling_size_MHz": 0.0023, "highest_NQR_line_MHz": 0.0018}, "Cl": {"Vzz_1e21_V_per_m2": -0.72, "asymmetry": 0.93, "Vzz_axis": "towards a neighbouring Ce", "isotope": "35Cl", "quadrupole_coupling_size_MHz": 1.41, "highest_NQR_line_MHz": 0.801}}}, "structure": {"cell": {"a": 5.719, "b": 13.876, "c": 5.834}, "sites": [["Ce", "8j", 0.2188, 0.091, 0], ["N", "4a", 0, 0, 0.25], ["H", "4b", 0.5, 0, 0.25], ["Cl", "8j", 0.2209, 0.3183, 0]], "relaxed_in": "r²SCAN", "starting_structure": "a calculated one, made by putting other elements into a structure from the Materials Project or the Crystallography Open Database and relaxing it with the learned potential PET-OMat"}, "ground_state": {"method": "r²SCAN", "program": "dft", "energy_above_hull_meV_per_atom": null, "magnetic_order": "ferromagnetic", "kind_of_order_is_decided_in_this_method": false}, "notes_on_the_results": {"notes": ["In 10²¹ V/m², Vzz comes out as +13.8 (asymmetry 0.61) at Ce. That isn't given as a value, since the f shell may be partly filled, and this calculation can't be relied on for which of its orbitals are filled.", "By Löwdin's projections, Cl's p orbital along the axis of Vzz holds 1.82 electrons, and the two across it 1.82 each on average. These counts move charge from anions to cations, so they compare only between sites with like neighbours, and to about 0.03 electron. In our tests an imbalance of under 0.2 electron followed the gradient poorly.", "Where the asymmetry is near 1, Vzz's sign and axis say little.", "The remaining notes are on the crystal's structure and ground state.", "The magnetic order is undecided, since the lowest states are too close to rank with confidence.", "The gap depends on the order: in r²SCAN and on the same k-points, another state, with opposed spins and no net moment, has a gap that is 0.24 eV wider.", "The f electrons can settle in several states here, and a plain start needn't reach the lowest. So after a first relaxation and search of the magnetic orders, the DFT code searched for it, on coarse settings and with no symmetry imposed. The r²SCAN structure and order were then found again, starting from that search's orbitals. A lower state may still exist, as in a larger cell. The crystal isn't compared with competing phases, since their orbitals weren't searched in that way."]}, "run_times": {"this_property": ["r²SCAN single point with electric field gradients (12 atoms, 160 k-points, spin-polarised): 6.7 min on 4 vCPUs (Intel Xeon).", "r²SCAN single point (12 atoms, 160 k-points, spin-polarised): 6.0 min on 4 vCPUs (Intel Xeon).", "Together these used 51 vCPU-minutes."]}}